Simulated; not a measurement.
{"formula": "CaLaGa2", "space_group": "Fm-3m", "property": "relaxed structure and formation energy", "method": {"name": "r²SCAN", "program": "dft", "known_error": "On alloys and other crystals with few anions or none in our tests, it missed measured formation enthalpies by 0.05 eV per atom and volumes by 1.5% on average. Its competing phases and elements may have used any of our builds. Put on one zero, their energies agreed within 0.13 meV per atom in nine of ten, but about one magnetic run in fifty ended in another state."}, "notes": ["A learned potential took the relaxation's first steps, and DFT finished it. No distortion of lower symmetry was looked for, except any that an order of spins or orbitals brings, so the crystal may be unstable against one.", "The hull is built from a list of measured and predicted phases of these elements, in the same method. Most of those were relaxed by a learned potential and then loosely by DFT, which in a few left the potential's cell as it was.", "The states at the Fermi level are averaged over about 0.1 eV.", "The formation energy is relative to fcc Ca, double hcp La and α-Ga."], "values": {"formation_energy_eV_per_atom": -0.564, "energy_above_hull_meV_per_atom": 77, "cohesive_energy_eV_per_atom": 3.49, "band_gap_eV": 0.0, "states_at_fermi_level_per_eV_per_atom": 0.65, "unenhanced_sommerfeld_coefficient_mJ_per_K2_per_mol_of_atoms": 1.54, "density_g_per_cm3": 5.15, "volume_Å3_per_atom": 25.68, "magnetic_order": "none", "dimensions_of_bonding": 3, "is_polar": false, "nearest_neighbours_Å": {"Ca–Ga": 3.22, "La–Ga": 3.22}, "neighbours": {"Ca": "8 Ga at 3.22 Å and 6 La at 3.72 Å", "La": "8 Ga at 3.22 Å and 6 Ca at 3.72 Å", "Ga": "4 La at 3.22 Å and 4 Ca at 3.22 Å"}, "shortest_distances_of_other_pairs_Å": {"Ga–Ga": 3.72}, "lowest_mixture_of_other_formulas": [{"formula": "LaGa2", "space_group": "P6/mmm", "share_of_atoms": 0.538, "formation_energy_eV_per_atom": -0.819, "structure_is_from": "the Materials Project"}, {"formula": "Ca28Ga11", "space_group": "Imm2", "share_of_atoms": 0.25, "formation_energy_eV_per_atom": -0.362, "structure_is_from": "the Materials Project"}, {"formula": "CaLaGa", "space_group": "P6_3/mmc", "share_of_atoms": 0.211, "formation_energy_eV_per_atom": -0.516, "structure_is_from": "Alexandria"}], "energy_above_that_mixture_meV_per_atom": 77}, "structure": {"cell": {"a": 7.434}, "sites": [["Ca", "4a", 0, 0, 0], ["La", "4b", 0.5, 0.5, 0.5], ["Ga", "8c", 0.25, 0.25, 0.25]], "relaxed_in": "r²SCAN", "before_relaxation": {"source": "a calculated one from the Alexandria database", "space_group": "Fm-3m", "cell": {"a": 7.458}, "sites": [["Ca", "4a", 0, 0, 0], ["La", "4b", 0.5, 0.5, 0.5], ["Ga", "8c", 0.25, 0.25, 0.25]]}}, "notes_on_the_results": {"notes": ["Another structure of this formula, one from OQMD in space group Amm2, lies 55 meV per atom below the crystal. That structure has a formation energy of −0.619 eV per atom and 27.3 Å³ per atom, and is listed with 4 atoms in its primitive cell. On its own mesh of k-points, that structure's gap is zero in r²SCAN.", "No lower state came from starting with parallel or opposed spins."]}, "run_times": {"relaxation_and_ground_state": ["The learned potential PET-MAD, first guess at the structure, which DFT may not use (4 atoms): 12 s on 4 vCPUs (AMD EPYC).", "r²SCAN single point, 8 runs: from 3 s (4 atoms, 7×7×7 k-mesh, light settings) to 11 s (8 atoms, 256 k-points, spin-polarised, light settings) on 4 vCPUs, summing to 50 s.", "r²SCAN relaxation, 2 runs (4 atoms, 4 steps): 9 s (7×7×7 k-mesh) and 9 s (13×13×13 k-mesh) on 4 vCPUs.", "r²SCAN single point with band energies (4 atoms, 432 k-points, bands at 83 k-points): 14 s on 4 vCPUs (Intel Xeon).", "Together these used 6.3 vCPU-minutes."]}}